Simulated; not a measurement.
{"formula": "CuIn5S8", "space_group": "C2", "property": "elastic stiffness", "method": {"name": "r²SCAN, from the stresses under strains of about 1% with the atoms relaxed, at 0 K", "program": "dft", "known_error": "In our tests of r²SCAN on semiconductors and insulators without moments, the bulk modulus was typically 6% from the measured one (167 crystals), and the shear modulus 4%, mostly too high (57)."}, "notes": ["The constants are the independent ones, in Voigt's notation, with x along a and y in the plane of a and b.", "The first three moduli are a polycrystal's, as Hill's means of Reuss's and Voigt's bounds, and they give the sound speeds and the Debye temperature. The hydrostatic bulk modulus is a single crystal's, in the limit of zero pressure. The minimum conductivity is Cahill's estimate of what vibrations alone would carry in the same solid fully disordered, at high temperature, and isn't the crystal's.", "An elastically stable crystal can still have unstable vibrations.", "The remaining notes are on the crystal's structure and ground state.", "r²SCAN puts Cu's and Ag's filled d levels too high, so such a compound's gap is typically 0.6 to 1.1 eV too narrow, and can close."], "structure": {"cell": {"a": 7.888, "b": 11.214, "c": 7.883, "beta": 90.17}, "sites": [["Cu", "2a", 0, 0, 0], ["In", "2a", 0, 0.5105, 0], ["In", "2b", 0, 0.501, 0.5], ["In", "2b", 0, 0.9907, 0.5], ["In", "4c", 0.2386, 0.7513, 0.2351], ["S", "4c", 0.0124, 0.3679, 0.2484], ["S", "4c", 0.0146, 0.8768, 0.765], ["S", "4c", 0.2346, 0.1233, 0.0143], ["S", "4c", 0.2483, 0.1335, 0.4899]], "relaxed_in": "r²SCAN", "starting_structure": "a guess, made by putting other elements into another crystal's structure, and relaxing or resizing it with learned potentials"}, "values": {"bulk_modulus_GPa": 35.4, "shear_modulus_GPa": 18.1, "young_modulus_GPa": 46.4, "poisson_ratio": 0.28, "elastically_stable": true, "elastic_constants_GPa": {"C11": 69.7, "C12": 28.3, "C13": 8.7, "C22": 50.8, "C23": 27.3, "C33": 69.5, "C44": 25.6, "C55": 8.5, "C66": 25.9, "C15": -0.6, "C25": 0.0, "C35": 0.4, "C46": 0.1}, "density_g_per_cm3": 4.26, "hydrostatic_bulk_modulus_GPa": 35.4, "bulk_modulus_bounds_GPa": [35.4, 35.4], "shear_modulus_bounds_GPa": [15.9, 20.4], "universal_anisotropy_index": 1.4, "bulk_over_shear_modulus": 1.95, "young_moduli_along_x_y_z_GPa": [53.1, 31.1, 54.0], "linear_compressibilities_along_x_y_z_per_TPa": [9.37, 9.34, 9.55], "longitudinal_sound_speed_km_per_s": 3.74, "transverse_sound_speed_km_per_s": 2.06, "mean_sound_speed_km_per_s": 2.3, "debye_temperature_K": 234, "minimum_lattice_thermal_conductivity_W_per_m_K": 0.51}, "measured": ["Measured on Cu0.5In2.5S4 (alloy, spinel, Fd-3m): density 4.85 g/cm³ (X-ray density)."], "ground_state": {"method": "r²SCAN", "program": "dft", "energy_above_hull_meV_per_atom": 37, "magnetic_order": "none"}, "notes_on_the_results": {"notes": ["The remaining notes are on the crystal's structure and ground state.", "The crystal lies 37 meV per atom above another structure of this formula, one from the Materials Project in space group F-43m."]}, "run_times": {"this_property": ["r²SCAN relaxation in a fixed cell for the elastic constants, 9 runs (14 atoms, 144 k-points): from 18 s (3 steps) to 90 s (5 steps) on 16 vCPUs (AMD EPYC), summing to 7.1 min."]}}